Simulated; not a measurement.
{"formula": "RbEu(SO4)2", "space_group": "C2/c", "property": "electronic permittivity and Born charges", "method": {"name": "HSE06 perturbation theory, with the ions held, on the structure from r²SCAN, in its magnetic order", "program": "dft", "known_error": "In our tests of HSE06 on 15 magnetic insulators, beside four in which it gave no value or didn't finish, the electronic permittivity was typically 6% from the measured one, and no crystal's mean error was much over 10%, except in two compounds of Eu, whose values were 20 and 51% too high."}, "notes": ["The indices and the reflectance, at normal incidence, hold well below the gap and above the vibrations, and the polarisability is by Clausius and Mossotti's relation. A single permittivity is a mean over directions, and the single index and the reflectance follow from the mean electronic permittivity. The principal indices are listed lowest first, and the birefringence is their spread.", "Tensors have x along a and y in the plane of a and b, and a Born tensor is that of the atom at its site's listed position, with a row for each direction of the field. An element's sites are numbered in the structure's order.", "The structure's stability wasn't tested in HSE06.", "The remaining notes are on the crystal's structure and ground state.", "r²SCAN puts Eu's filled 4f levels too high, which narrows the gap of a compound of divalent Eu or closes it, and its volume can be 5% too small. It also binds trivalent Eu too weakly, by about 0.6 eV for each Eu atom beyond its usual error, in our test against measurement.", "Beside the open 4f shell of trivalent Ce, Eu or Yb, the gap in r²SCAN usually opens at the 4f levels, and was 4 to 8 times too narrow in our tests on five oxides.", "r²SCAN can choose the wrong magnetic order, or give one to a crystal that really has none."], "caution": "Some of these results are doubtful; see the notes after them.", "structure": {"cell": {"a": 13.48, "b": 5.395, "c": 9.569, "beta": 102.47}, "sites": [["Rb", "4c", 0.25, 0.25, 0], ["Eu", "4e", 0, 0.1733, 0.25], ["S", "8f", 0.0867, 0.2655, 0.612], ["O", "8f", 0.0221, 0.1959, 0.9092], ["O", "8f", 0.1061, 0.4928, 0.1848], ["O", "8f", 0.1169, 0.2792, 0.4724], ["O", "8f", 0.1443, 0.0654, 0.7017]], "relaxed_in": "r²SCAN", "starting_structure": "a calculated one from the Materials Project"}, "values": {"electronic_permittivity": 2.61, "refractive_index": 1.62, "principal_refractive_indices": [1.534, 1.651, 1.66], "birefringence": 0.126, "reflectance_below_the_gap": 0.055, "electronic_polarisability_Å3_per_formula_unit": 14.2, "electronic_permittivity_tensor": [[2.39, 0, -0.11], [0, 2.76, 0], [-0.11, 0, 2.69]], "born_charges_e": [{"site": "Rb", "mean": 1.32, "tensor": [[1.57, 0.01, 0.08], [-0.04, 1.18, 0], [0.06, 0.01, 1.22]]}, {"site": "Eu", "mean": 3.92, "tensor": [[2.75, 0, -0.53], [0, 4.58, 0], [-0.27, 0, 4.43]]}, {"site": "S", "mean": 3.55, "tensor": [[2.71, 0.12, -0.33], [0.3, 4.1, 0.21], [-0.54, -0.11, 3.85]]}, {"site": "O1", "mean": -1.43, "tensor": [[-1.57, 0.39, 0.07], [0.43, -1.45, -0.18], [0.1, -0.29, -1.27]]}, {"site": "O2", "mean": -1.64, "tensor": [[-0.98, -0.18, 0.13], [-0.29, -2.63, 0.75], [0.21, 0.66, -1.32]]}, {"site": "O3", "mean": -1.61, "tensor": [[-1.08, -0.08, 0.4], [-0.12, -1.09, -0.14], [0.33, -0.08, -2.64]]}, {"site": "O4", "mean": -1.49, "tensor": [[-1.24, 0.02, -0.04], [-0.01, -1.8, 0.5], [-0.01, 0.57, -1.43]]}]}, "ground_state": {"method": "r²SCAN", "program": "dft", "energy_above_hull_meV_per_atom": 0, "magnetic_order": "ferromagnetic", "kind_of_order_is_decided_in_this_method": false}, "notes_on_the_results": {"notes": ["Where the gap without exact exchange is narrow or closed, as it is here, HSE06's electronic permittivity can be far off.", "The remaining notes are on the crystal's structure and ground state.", "Learned potentials relaxed some other structures of this formula and put them higher, and DFT didn't calculate them, so one may still be lower.", "Its Eu has a moment of about 6 μB, which marks it as trivalent, or nearly so. The real trivalent ion has no moment in its ground state, since its orbital moment, which is left out here, cancels its spin. r²SCAN also puts its one empty majority-spin 4f level at or just above the Fermi level, which closes any real gap or makes it far too narrow.", "The magnetic order is undecided, since the lowest states are too close to rank with confidence."]}, "run_times": {"this_property": ["HSE06 single point (24 atoms, 30 k-points, spin-polarised): 90 s on 16 vCPUs (Intel Xeon).", "HSE06 DFPT permittivity and Born charges with their ground state (24 atoms, 30 k-points, further k-points of its own for the field's response, spin-polarised): 11 min on 32 vCPUs (Intel Xeon).", "Together these used 6.5 vCPU-hours."]}}